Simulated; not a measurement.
{"formula": "CsPb2MnCl8", "space_group": "P-1", "property": "altermagnetism and spin splitting", "method": {"name": "r²SCAN+U+rVV10 (U = 1.7 eV on Mn)", "program": "dft", "known_error": "Its classing of a given order agreed with a second analysis for all 137 antiferromagnets in our tests, so it is as sure as the calculated order and structure."}, "notes": ["The values leave out spin–orbit coupling.", "The remaining notes are on the crystal's structure and ground state.", "In our tests on five chlorides and bromides, the gap in r²SCAN with a U was up to 1.5 eV too narrow.", "r²SCAN+U+rVV10 can choose the wrong magnetic order, or give one to a crystal that really has none."], "values": {"is_altermagnet": false, "largest_spin_moment_within_a_sphere_μB": 3.76}, "structure": {"cell": {"a": 6.544, "b": 6.564, "c": 8.525, "alpha": 110.08, "beta": 89.42, "gamma": 91.87}, "sites": [["Cs", "1a", 0, 0, 0], ["Pb", "2i", 0.4567, 0.4471, 0.7397], ["Mn", "1g", 0, 0.5, 0.5], ["Cl", "2i", 0.0379, 0.4129, 0.7765], ["Cl", "2i", 0.2439, 0.2487, 0.3791], ["Cl", "2i", 0.2507, 0.7695, 0.5997], ["Cl", "2i", 0.4858, 0.7779, 0.041]], "relaxed_in": "r²SCAN+U+rVV10 (U = 1.7 eV on Mn)", "starting_structure": "a calculated one from the Alexandria database"}, "ground_state": {"method": "r²SCAN+U+rVV10", "program": "dft", "energy_above_hull_meV_per_atom": 40, "magnetic_order": "antiferromagnetic"}, "notes_on_the_results": {"notes": ["In the calculated order, spins are opposed in all of the Mn–Mn pairs at 6.54 Å and in all at 6.56 Å. The real crystal's pattern can be another.", "It isn't an altermagnet, since a translation takes one spin's atoms to the other's, which makes the two spins' bands the same at every k-point. None of the orders that were searched is one."]}}